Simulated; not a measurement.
{"formula": "Cs2VW3O12", "space_group": "R-3m", "property": "relaxed structure and formation energy", "method": {"name": "r²SCAN+U (U = 1 eV on V and 3 eV on W)", "program": "dft", "known_error": "On oxides and halides with a U in our tests, it missed measured formation enthalpies by 0.03 eV per atom and volumes by 1% on average. Its competing phases and elements may have used any of our builds. Put on one zero, their energies agreed within 0.13 meV per atom in nine of ten, but about one magnetic run in fifty ended in another state."}, "notes": ["A learned potential took the relaxation's first steps, and DFT finished it. No distortion of lower symmetry was looked for, except any that an order of spins or orbitals brings, so the crystal may be unstable against one.", "The values with spin–orbit coupling rest on a further run, with no atom moved and the spins started along c. All the others leave it out.", "The hull is built from a list of measured and predicted phases of these elements, in the same method. Most of those were relaxed by a learned potential and then loosely by DFT, which in a few left the potential's cell as it was.", "The energies of the metals with a U, and of O₂, F₂ and Cl₂, each have a shift that is fitted to measured formation enthalpies.", "A label such as O1 counts that element's sites, in the structure's order.", "The formation energy is relative to bcc Cs, V's fitted energy, W's fitted energy and O₂'s fitted energy.", "Our list of phases has no other structure of this formula, so none was compared.", "The formation energy isn't corrected for spin–orbit coupling.", "In our tests on six oxides and oxyhalides of Ti or V with one d electron, the gap in r²SCAN with a U was 0.1 to 0.7 eV too narrow in three, but about 0.8 too wide in the three whose measured gaps are only 0.1 to 0.2 eV.", "r²SCAN+U can choose the wrong magnetic order, or give one to a crystal that really has none.", "A U can give moments to a compound with one d electron that really has none, as it does the metal SrVO₃, and VO₂, whose ions really pair."], "caution": "Some of these results are doubtful; see the notes after them.", "values": {"formation_energy_eV_per_atom": -2.341, "energy_above_hull_meV_per_atom": 9, "band_gap_eV": 0.88, "gap_is_direct": false, "least_direct_gap_eV": 1.13, "density_g_per_cm3": 6.57, "volume_Å3_per_atom": 14.9, "magnetic_order": "ferromagnetic", "kind_of_order_is_decided_in_this_method": false, "net_moment_μB_per_formula_unit": 1.0, "band_gap_with_spin_orbit_eV": 0.86, "dimensions_of_bonding": 3, "is_polar": false, "nearest_neighbours_Å": {"W–O": 1.87, "V–O": 1.91, "Cs–O": 3.21}, "neighbours": {"Cs": "18 O at 3.21 to 3.76 Å", "V": "6 O at 1.91 Å [VO₆ octahedron]", "W": "6 O (2 at 1.87 and 4 at 1.93 Å) [WO₆ octahedron]", "O1": "1 W at 1.87 Å, 1 V at 1.91 Å (W–O–V 144°) and 3 Cs (1 at 3.21 and 2 at 3.71 Å)", "O2": "2 W at 1.93 Å (141° apart) and 3 Cs (1 at 3.24, 1 at 3.54 and 1 at 3.76 Å)"}, "shortest_distances_of_other_pairs_Å": {"V–W": 3.6, "W–W": 3.64}, "lowest_mixture_of_other_formulas": [{"formula": "Cs6W11O36", "space_group": "R-3c", "share_of_atoms": 0.803, "formation_energy_eV_per_atom": -2.316}, {"formula": "CsV2O5", "space_group": "P2_1/c", "share_of_atoms": 0.081, "formation_energy_eV_per_atom": -2.47, "structure_is_from": "the Materials Project"}, {"formula": "Cs2V4O9", "space_group": "I-42d", "share_of_atoms": 0.076, "formation_energy_eV_per_atom": -2.488, "structure_is_from": "the Materials Project"}, {"formula": "V3O5", "space_group": "P-1", "share_of_atoms": 0.04, "formation_energy_eV_per_atom": -2.519, "structure_is_from": "the Materials Project"}], "energy_above_that_mixture_meV_per_atom": 9}, "structure": {"cell": {"a": 7.274, "c": 17.556}, "sites": [["Cs", "6c", 0, 0, 0.3705], ["V", "3a", 0, 0, 0], ["W", "9d", 0.5, 0, 0.5], ["O", "18h", 0.122, 0.878, 0.9349], ["O", "18h", 0.1234, 0.8766, 0.1894]], "relaxed_in": "r²SCAN+U (U = 1 eV on V and 3 eV on W)", "before_relaxation": {"source": "a calculated one from the Alexandria database", "space_group": "R-3m", "cell": {"a": 7.399, "c": 17.837}, "sites": [["Cs", "6c", 0, 0, 0.3703], ["V", "3a", 0, 0, 0], ["W", "9d", 0.5, 0, 0.5], ["O", "18h", 0.1223, 0.8777, 0.9352], ["O", "18h", 0.1239, 0.8761, 0.1897]]}}, "notes_on_the_results": {"notes": ["Through its 6 O, V shares corners with 6 W. Through its 6 O, W shares corners with 2 V and 4 W (W–O–W 141°). That count leaves out Cs.", "The magnetic order is undecided, since the lowest states are too close to rank with confidence. The spins lie 7.2 Å or more apart and hardly couple, so they would be paramagnetic at all but the lowest temperatures.", "The gap depends on the order: in r²SCAN+U and on the same k-points, another state, with opposed spins and no net moment, has a gap that is 0.12 eV wider.", "Occupations of the d shells' natural orbitals, out of 1 for each spin, with U = 1 eV on V and 3 eV on W: V, majority 0.96, 0.33, 0.32, 0.21 × 2 and minority 0.30, 0.29, 0.18, 0.17, 0.13; W, majority 0.40, 0.39, 0.37, 0.34, 0.31 and minority 0.39, 0.38, 0.35, 0.34, 0.30.", "The electrons with a U may settle in several states, and this is the lowest that a search found in this cell. The orbitals with a U have less symmetry than the starting structure, and the atoms were free to follow.", "The band gap is indirect, from the zone-boundary point k = (0, 0, 1.5) to Γ. Both edges of the gap belong to the majority spin. The least direct gap within one spin lies at a point near k = (0.27, 0, 0.35). Here k is in the reciprocal axes of the conventional cell."]}, "run_times": {"relaxation_and_ground_state": ["The learned potential PET-OMat, first guess at the structure, which DFT may not use (18 atoms): 11 s on 4 vCPUs (AMD EPYC).", "r²SCAN+U single point (18 atoms, 50 k-points, spin-polarised): 52 s on 4 vCPUs (Intel Xeon).", "r²SCAN+U search for the lowest filling of the orbitals, 3 runs (18 atoms, 2×2×2 k-mesh, spin-polarised, light settings): 14 s to 4.1 min each on 4 vCPUs (Intel Xeon), summing to 5.8 min.", "r²SCAN+U single point, 12 runs (18 atoms): from 14 s (48 k-points, light settings) to 41 s (50 k-points, spin-polarised) on 4 vCPUs (Intel Xeon), summing to 5.6 min.", "r²SCAN+U single point, 4 runs (spin-polarised): from 21 s (36 atoms, 24 k-points, light settings) to 37 s (18 atoms, 192 k-points) on 16 vCPUs (Intel Xeon), summing to 1.9 min.", "r²SCAN+U relaxation, 6 runs (spin-polarised): from 19 s (18 atoms, 4×4×4 k-mesh, 5 steps) to 76 s (36 atoms, 90 k-points, 2 steps) on 16 vCPUs (Intel Xeon), summing to 4.1 min.", "r²SCAN+U single point with band energies, 4 runs (18 atoms, spin-polarised): from 11 s (48 k-points, bands at 16 k-points) to 41 s (180 k-points, bands at 147 k-points) on 16 vCPUs, summing to 94 s.", "r²SCAN+U+SOC single point with band energies (18 atoms, 48 k-points, bands at 16 k-points): 50 s on 16 vCPUs (Intel Xeon).", "Together these used 3.1 vCPU-hours."]}}